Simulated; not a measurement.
{"formula": "Sr2P6O17", "space_group": "P2_1", "property": "point defect", "of": {"defect": "interstitial Sr"}, "method": {"name": "HSE06 supercell at one k-point, with the atoms held where r²SCAN left them after a search in PBEsol, and corrected for its size", "program": "VASP 6.6.1, with our DFT code for the band gap and the permittivities, and pydefect 0.10.1 for the correction"}, "notes": ["Charges from +2 to 0 were calculated, in a supercell of 100 atoms whose images lie 8.7 Å apart. There, at one mean-value k-point, away from Γ, VASP relaxed seven defect structures with PBEsol, and then, with r²SCAN, the best at each charge that the defect held. A relaxation stops, often at its first step in the second functional, once it is predicted to gain under 4 meV more in the first or 8 meV in the second, and that gain is counted. One that runs out of steps may have up to 50 meV left. The size correction (after Kumagai and Oba) uses a static permittivity of 5.6 to 7.1 by axis.", "Only its likeliest places were calculated, so a lower one may have been missed. Only the nearest neighbours are listed, so longer bonds may be left out.", "The remaining notes are on the crystal's structure and ground state.", "The gap in r²SCAN is typically 20 to 30% too narrow, by our tests."], "caution": "Some of these results are doubtful; see the notes after them.", "values": {"host_band_gap_eV": 7.49, "stable_charges": [2, 0], "further_charges_may_be_stable": true, "transition_levels": [{"charges": "+2/0", "above_valence_band_eV": 4.06, "below_conduction_band_eV": 3.42}]}, "structure": {"cell": {"a": 7.189, "b": 13.318, "c": 7.204, "beta": 105.33}, "sites": [["Sr", "2a", 0.19, 0, 0.3784], ["Sr", "2a", 0.2155, 0.7143, 0.6716], ["P", "2a", 0.0134, 0.7799, 0.1016], ["P", "2a", 0.2425, 0.4595, 0.0228], ["P", "2a", 0.2592, 0.4911, 0.4466], ["P", "2a", 0.318, 0.2695, 0.4985], ["P", "2a", 0.3243, 0.9666, 0.8817], ["P", "2a", 0.34, 0.1811, 0.8839], ["O", "2a", 0.079, 0.8212, 0.3], ["O", "2a", 0.0946, 0.552, 0.4727], ["O", "2a", 0.1238, 0.1846, 0.8908], ["O", "2a", 0.1443, 0.5239, 0.8617], ["O", "2a", 0.1464, 0.7505, 0.9882], ["O", "2a", 0.1521, 0.3537, 0.031], ["O", "2a", 0.1693, 0.1924, 0.4134], ["O", "2a", 0.2064, 0.3754, 0.4618], ["O", "2a", 0.2269, 0.979, 0.0359], ["O", "2a", 0.2553, 0.5065, 0.2223], ["O", "2a", 0.2469, 0.9033, 0.7091], ["O", "2a", 0.3517, 0.076, 0.7856], ["O", "2a", 0.3634, 0.2614, 0.7338], ["O", "2a", 0.4564, 0.5155, 0.5623], ["O", "2a", 0.455, 0.435, 0.0198], ["O", "2a", 0.479, 0.1921, 0.0709], ["O", "2a", 0.4942, 0.7748, 0.5459]], "relaxed_in": "r²SCAN", "starting_structure": "a measured one from the Crystallography Open Database"}, "ground_state": {"method": "r²SCAN", "program": "our DFT code", "energy_above_hull_meV_per_atom": 0, "magnetic_order": "none"}, "notes_on_the_results": {"notes": ["VASP then ran HSE06 on three of the defect's structures and on the perfect cell, with the atoms held. Those are the states that were stable in r²SCAN or might become so, and the hybrid hasn't tested any other charge. The valence-band top is the perfect cell's highest level, moved by r²SCAN's step from its k-point to the true top, and the gap of 7.5 eV is HSE06's by our DFT code.", "As the Fermi level rises through the gap, the defect's charge goes from +2 to 0. (+2/0) lies 4.06 eV above the valence-band top and 3.42 eV below the conduction-band bottom. It takes more than one electron at once (negative U), and there the charge +1 lies 1.32 eV higher. No negative state was found to be stable in the gap.", "Counting from the valence-band top, the study from r²SCAN's energies, in the same gap, has (+2/0) at 3.96 eV.", "At a charge of +2, it has 8 O at 2.40 to 2.72 Å, and one Sr atom has moved 1.0 Å away from it. At a charge of 0, it has 6 O at 2.37 to 2.74 Å and 1 P at 2.88 Å, and one O atom has moved 1.6 Å away from it.", "At a charge of +2 and 0 at least one starting structure didn't settle, or rearranged the whole cell, and is left out. No run was made at a negative charge, since the search stops where PBEsol shows no level of the defect's own for more electrons, so such a state isn't ruled out.", "HSE06 often makes so wide a gap too narrow, by a few tenths of an eV or, in the widest, by over 2 eV, so levels may lie further from one edge or both than is given, and one just inside the true gap may be missed."], "on_the_method": {"known_error": "This sort of defect wasn't checked systematically, but donors' levels deeper than 0.1 eV were 0.3 eV from measured ones on average, and anion vacancies' 0.5 eV."}}, "run_times": {"this_property": ["Our DFT code, r²SCAN single point (50 atoms, 20 k-points): 15 s on 16 vCPUs (AMD EPYC).", "Our DFT code, HSE06 single point with band energies (50 atoms, 12 k-points, bands at 1 k-point): 4.1 min on 32 vCPUs (AMD EPYC).", "Our DFT code, r²SCAN single point with band energies (50 atoms, 32 k-points, bands at 4 k-points): 25 s on 16 vCPUs (AMD EPYC).", "Our DFT code, r²SCAN DFPT Γ-point phonons, permittivity and Born charges with their ground state (50 atoms, 20 k-points, further k-points of its own for the field's response): 7.2 min on 16 vCPUs (AMD EPYC).", "pydefect, finite-size charge corrections, 8 runs: 2 to 5 s each on 4 vCPUs, summing to 22 s.", "Its runs, timed or not, include those on the perfect crystal, and the semilocal search for the defect's structures."]}}